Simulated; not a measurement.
{"material": "amorphous C₅₈H₃₇Si₅ at 2.459 g/cm³", "nominal_atomic_percent": {"C": 58.0, "H": 37.0, "Si": 5.0}, "how_its_cells_were_made": "Learned potentials (NEPs) cooled 6 melts of about 135 atoms (starting temperature 4000 K) at 8.8 to 35 K/ps, at the stated density. Of several coolings of each, the amorphous one of lowest energy was annealed by the learned potential PET-MAD. The amorphous ones were 6 from NEP89. VASP, in r²SCAN+rVV10 without spin, then relaxed each glass's atoms at 0 K. Springs hindered gas molecules from forming while it was hot. The density is an input. So fast a quench leaves far more dangling bonds than a real film has, and the composition may really crystallise or unmix.", "cell": "Number 3 of 6. One cell's values scatter about the glass's.", "atoms_in_the_cell": {"C": 78, "H": 50, "Si": 6}, "structure": {"method": "A learned potential's quench, last relaxed in r²SCAN+rVV10 by our DFT code.", "cubic_cell_side_angstrom": 9.207, "positions_angstrom": {"C": [[2.22, 5.71, 2.26], [6.07, 3.96, 8.28], [2.83, 5.57, 6.77], [8.08, 6.31, 4.95], [6.41, 6.41, 1.12], [7.65, 2.95, 0.5], [7.3, 4.09, 5.97], [7.09, 1.02, 1.87], [8.44, 5.62, 9.12], [7.2, 4.43, 7.3], [3.93, 2.32, 6.73], [2.25, 0.61, 3.65], [1.72, 5.88, 9.03], [7.32, 2.15, 8.44], [7.41, 5.3, 0.9], [0.36, 6.52, 0.23], [2.57, 7.21, 1.93], [5.72, 7.19, 4.78], [2.88, 1.42, 2.55], [4.23, 6.8, 5.1], [4.66, 7.64, 9.06], [7.76, 0.22, 2.72], [8.34, 5.18, 7.85], [2.14, 4.9, 0.93], [0.21, 7.23, 1.57], [1.6, 5.37, 7.62], [5.17, 1.67, 0.29], [0.07, 1.81, 1.84], [3.97, 5.28, 4.78], [2.15, 3.4, 5.39], [9.15, 0.76, 2.98], [3.39, 7.64, 4.18], [0.0, 5.42, 5.52], [5.82, 0.94, 1.28], [1.31, 5.68, 4.76], [8.63, 3.7, 3.85], [5.76, 6.67, 9.02], [6.38, 3.09, 3.9], [4.1, 3.57, 2.0], [0.77, 3.16, 1.97], [1.35, 3.67, 0.86], [6.66, 4.09, 0.46], [7.83, 2.28, 1.81], [6.92, 6.95, 5.73], [3.41, 2.64, 5.4], [8.62, 4.04, 5.32], [7.81, 0.92, 7.81], [0.24, 5.71, 6.98], [3.79, 1.38, 0.22], [3.78, 6.85, 6.56], [8.87, 0.29, 8.67], [5.39, 2.01, 3.94], [7.55, 8.06, 6.64], [3.25, 9.07, 4.54], [0.51, 4.03, 3.07], [8.18, 6.6, 3.63], [8.69, 8.89, 6.02], [2.92, 0.94, 1.23], [1.74, 0.14, 0.73], [1.4, 8.21, 1.84], [7.56, 3.04, 3.2], [2.24, 8.73, 8.48], [0.02, 6.36, 2.77], [6.76, 9.06, 7.5], [1.1, 8.99, 3.12], [1.09, 5.45, 3.23], [3.41, 2.62, 2.9], [3.56, 4.35, 0.79], [8.41, 1.16, 6.33], [5.86, 2.38, 8.29], [2.54, 4.97, 5.4], [4.02, 2.49, 4.23], [3.78, 7.56, 2.74], [5.09, 4.62, 5.45], [0.51, 1.11, 0.46], [5.47, 0.34, 6.86], [5.32, 1.84, 6.99], [6.2, 3.95, 5.07]], "H": [[8.91, 8.66, 5.0], [8.58, 3.45, 0.28], [8.52, 7.83, 1.49], [5.48, 0.1, 5.8], [7.88, 5.05, 1.85], [4.82, 8.4, 0.6], [0.25, 6.81, 7.03], [4.22, 0.32, 4.47], [5.36, 5.76, 8.64], [4.22, 8.5, 2.44], [7.99, 7.42, 7.4], [5.34, 1.48, 3.01], [1.78, 3.3, 4.36], [6.55, 6.92, 8.32], [4.66, 4.27, 2.61], [3.61, 3.73, 9.1], [1.78, 1.32, 4.32], [1.38, 6.74, 4.98], [8.4, 8.65, 9.17], [5.92, 6.56, 3.92], [7.35, 7.11, 3.19], [9.12, 1.31, 3.93], [4.69, 6.47, 7.04], [2.41, 7.25, 4.21], [5.91, 3.93, 1.2], [6.57, 6.23, 6.47], [7.36, 8.59, 3.23], [6.82, 7.35, 1.5], [5.18, 0.21, 1.76], [3.78, 3.24, 7.31], [1.61, 4.28, 7.68], [4.06, 5.11, 3.73], [5.22, 5.01, 6.44], [4.9, 2.95, 1.61], [5.73, 8.21, 4.39], [3.52, 4.89, 7.26], [5.71, 6.04, 1.87], [0.83, 8.26, 3.87], [7.76, 2.85, 7.75], [4.25, 5.17, 0.66], [4.53, 6.81, 2.57], [1.66, 0.79, 6.46], [5.97, 2.28, 6.24], [0.28, 7.33, 8.71], [2.92, 9.17, 5.57], [6.53, 8.66, 8.47], [5.78, 1.26, 4.64], [3.11, 5.34, 2.71], [5.12, 4.42, 8.12], [7.62, 1.51, 5.65]], "Si": [[0.85, 8.97, 7.3], [2.93, 7.21, 0.15], [1.08, 2.58, 8.61], [2.83, 1.39, 7.9], [0.47, 2.74, 6.31], [4.06, 8.42, 7.54]]}}, "density": {"method": "It's an input.", "g_per_cm3": 2.46}, "pressure": {"method": "The static pressure at that density, in r²SCAN+rVV10 by our DFT code.", "known_error": "It was within 1.5 GPa of VASP's in 19 films. It depends on the quench, and isn't a prediction of a deposited film's stress.", "caution": "Some of these results are doubtful; see the notes after them.", "gpa": 16.4, "notes_on_the_results": {"caution": ["At this density the quenched network is strongly compressed, so the values below aren't those of a film that is free of stress."]}}, "thermal_conductivity": {"method": "Calculated by the harmonic theory of Allen and Feldman, in r²SCAN+rVV10 without spin, by our plane-wave PAW DFT code. That relaxed the cell's atoms again at its volume, to 0.003 eV/Å, and found its force constants by perturbation theory, at 500 eV and the k-point (¼, ¼, ¼). They were interpolated to 4×4×4 wavevectors. The long-ranged forces of the Born charges are left out in this cell, where the filled and empty levels at that k-point, which may be a defect's, lie within 0.5 eV, and the levels there are smeared by 0.05 eV. A mode's diffusivity sums its couplings to the others by the heat flux, and we gave that sum's delta function a Gaussian's standard deviation of 2.6 meV, which is four spacings of the lower half of the modes. The modes have Bose–Einstein statistics, and the structure is frozen at every temperature. Anharmonicity, the long free paths of sound waves, any electrons' heat and a film's interfaces are left out.", "known_error": "It failed its check, and can read far too low. For 17 films of silicon nitride, silicon and carbon at room temperature, it gave a median 0.7 of the measured value, and 0.4 to 1.0 for eight in ten. It told them apart no better than one constant does. Hydrogenated silicon came out at a third of the measured value, and a bulk diamond-like carbon at under a tenth. Three carbon films read 0.8 to 1.5 at room temperature, and 0.4 to 0.9 at 100 K.", "cautions": ["Some of these results are doubtful; see the notes after them."], "at_300_k_w_per_m_k": 1.32, "along_x_y_and_z_at_300_k_w_per_m_k": [1.54, 1.08, 1.35], "by_temperature_w_per_m_k": {"100 K": 0.386, "150 K": 0.672, "200 K": 0.927, "250 K": 1.14, "300 K": 1.32, "400 K": 1.59, "500 K": 1.78, "600 K": 1.9}, "notes_on_the_results": {"cautions": ["In this cell, halving or doubling the Gaussian changes the value at 100 K by 25%."]}}, "run_times": ["r²SCAN+rVV10 relaxation, perturbation theory and Allen–Feldman sums in our DFT code (134 atoms): 480 s on 16 vCPUs (AMD EPYC)."]}